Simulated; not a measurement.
{"formula": "SnNbMoO6", "space_group": "P4_2nm", "property": "lattice thermal conductivity", "of": {"temperature_K": 600}, "method": {"name": "the phonons' Boltzmann equation with three-phonon, four-phonon and isotope scattering but none by spins, and wave-like tunnelling between branches, on forces from r²SCAN+U", "program": "The DFT code, phono3py 4.13 and FourPhonon 1.3, with our own scripts for the force constants", "known_error": "In our test of r²SCAN near 300 K on 44 crystals that are bonded in three dimensions, it lay typically 13% above single crystals' measured values and 50% above polycrystals', and one in ten was off by a factor of 2. None of those was a metal or a magnet, or held hydrogen."}, "notes": ["The crystal is taken as perfectly ordered, and any mixing of its elements on one kind of site, as in a solid solution, would usually lower the conductivity, and greatly if their masses differ widely.", "The conductivity is a mean over directions, for the perfect lattice as it is at 0 K, whether or not that survives to this temperature.", "The force constants were fitted to the forces in 78 randomly displaced supercells, with Born charges found by perturbation theory with PBEsol+U, on the crystal as relaxed in that, with a U of 4.38 eV on Mo.", "The forces are those of the antiferromagnetic state that was calculated, at 0 K. Heat that the spins carry is left out, and so is their scattering of phonons. That scattering would lower the lattice's part, above all where the spins are disordered. In our test at 300 K, MnF₂, MnO and MnTe, and NiO and Fe₂O₃ with a U, came out at 0.7 to 1.4 times their measured conductivities, but Cr₂O₃ at 3.4 times.", "The strongest bonds set the cubic forces' share, which says little of a loosely held atom.", "The carriers' medians are weighted by the heat that each mode carries, and that of the free path needn't be the product of the other two. These medians follow whichever modes still carry the heat, so more scattering can raise them.", "Branches are counted from the lowest at each wavevector.", "The phonons' mesh has 405 wavevectors, and a listed mode's share of the heat is that of all its equivalent wavevectors together. The modes nearest Γ also stand for the longer waves that the mesh misses, so their shares, and those of the lowest frequencies, depend on the mesh.", "Tunnelling between branches is in the conductivity, and is left out of the shares of the heat and of the medians.", "The heat capacity and the diffusivity too are the vibrations' alone.", "Wavevectors q are in the reciprocal axes of the conventional cell.", "The values leave out spin–orbit coupling.", "The remaining notes are on the crystal's structure and ground state.", "The gap in r²SCAN+U may be too narrow, but a U on Mo or W can also open a gap in a crystal that is really a metal.", "r²SCAN+U can choose the wrong magnetic order, or give one to a crystal that really has none."], "values": {"conductivity_W_per_m_K": 9.1, "conductivity_by_axis_W_per_m_K": {"a": 8.8, "b": 8.8, "c": 9.6}, "isotopically_pure_conductivity_W_per_m_K": 9.2, "conductivity_in_100_nm_grains_W_per_m_K": 6.4, "frequency_below_which_heat_is_carried_in_100_nm_grains_cm-1": {"50%": 105, "90%": 243}, "percent_of_heat_by_the_lowest_three_branches_in_100_nm_grains": 50, "lattice_thermal_diffusivity_mm2_per_s": 2.9, "isochoric_heat_capacity_MJ_per_m3_K": 3.17, "heat_carriers": {"median_free_path_nm": 30, "median_speed_km_per_s": 3.6, "median_lifetime_ps": 7.6, "percent_of_heat_capacity_that_carries_half_the_heat": 0.93}, "frequency_below_which_heat_is_carried_cm-1": {"50%": 78, "90%": 216}, "percent_of_heat_by_frequency_cm-1": {"0 to 50": 23, "50 to 100": 37, "100 to 150": 18, "150 to 200": 9, "200 to 250": 7, "250 to 300": 2, "over 300": 4}, "percent_of_heat_by_branch": {"1": 29, "2": 17, "3": 17, "4": 4, "5": 6, "6": 3, "7 to 54": 24}, "modes_that_carry_the_most_heat": [{"branch": 1, "at": "q = (1/9, 0, 0)", "equivalent_wavevectors": 4, "frequency_cm-1": 28, "speed_km_per_s": 3.6, "lifetime_ps": 69, "percent_of_heat": 4.0}, {"branch": 3, "at": "q = (1/9, 0, 0)", "equivalent_wavevectors": 4, "frequency_cm-1": 50, "speed_km_per_s": 6.3, "lifetime_ps": 22, "percent_of_heat": 3.9}, {"branch": 3, "at": "q = (0, 0, 1/5)", "equivalent_wavevectors": 2, "frequency_cm-1": 58, "speed_km_per_s": 8.1, "lifetime_ps": 30, "percent_of_heat": 3.8}, {"branch": 1, "at": "q = (1/9, 0, 1/5)", "equivalent_wavevectors": 8, "frequency_cm-1": 39, "speed_km_per_s": 3.6, "lifetime_ps": 41, "percent_of_heat": 3.7}, {"branch": 3, "at": "q = (1/9, 0, 1/5)", "equivalent_wavevectors": 8, "frequency_cm-1": 75, "speed_km_per_s": 6.7, "lifetime_ps": 11, "percent_of_heat": 3.7}, {"branch": 1, "at": "q = (2/9, 1/9, 1/5)", "equivalent_wavevectors": 16, "frequency_cm-1": 58, "speed_km_per_s": 4.0, "lifetime_ps": 14, "percent_of_heat": 2.5}, {"branch": 1, "at": "q = (2/9, 1/9, 0)", "equivalent_wavevectors": 8, "frequency_cm-1": 58, "speed_km_per_s": 6.1, "lifetime_ps": 11, "percent_of_heat": 2.3}, {"branch": 1, "at": "q = (1/9, 1/9, 1/5)", "equivalent_wavevectors": 8, "frequency_cm-1": 36, "speed_km_per_s": 3.0, "lifetime_ps": 37, "percent_of_heat": 2.2}], "heat_capacity_weighted_anharmonic_linewidth_percent_of_frequency": 2.9, "cubic_forces_at_classical_thermal_displacements_percent_of_harmonic": 21, "four_phonon_percent_of_heat_carrying_phonons_scattering": 8, "tunnelling_percent_of_conductivity": 9}, "structure": {"cell": {"a": 4.781, "c": 9.5}, "sites": [["Sn", "2a", 0, 0, 0], ["Nb", "2a", 0, 0, 0.3359], ["Mo", "2a", 0, 0, 0.6672], ["O", "4c", 0.1876, 0.1876, 0.1716], ["O", "4c", 0.196, 0.196, 0.4889], ["O", "4c", 0.202, 0.202, 0.8376]], "relaxed_in": "r²SCAN+U (U = 2.7 eV on Mo)", "starting_structure": "a calculated one from the Alexandria database"}, "ground_state": {"method": "r²SCAN+U", "program": "dft", "energy_above_hull_meV_per_atom": 16, "magnetic_order": "antiferromagnetic"}, "notes_on_the_results": {"notes": ["The conductivity would be 8% higher without four-phonon scattering, and 1% higher in the relaxation-time approximation.", "Our own correction for the longest sound waves, which phono3py's mesh samples poorly, gives 12% of the conductivity.", "The grains' walls are taken to scatter every phonon. The conductivity in grains includes 0.81 W/(m K) of tunnelling, which was calculated again with the walls' scattering added to the modes' widths.", "Tunnelling isn't calculated again for the mean values without four-phonon scattering and with one isotope of each element, but is held at 0.80 W/(m K).", "By the fitted force constants, the lowest optical mode at Γ is 88 cm⁻¹, moving the atoms mostly perpendicular to c, with 50% of its kinetic energy on Sn and 43% on Nb; and the lowest mode of the waves that double the cell, at Z, is 55 cm⁻¹, moving the atoms mostly perpendicular to c, with 35% of its kinetic energy on Sn, 30% on Nb, 19% on O and 17% on Mo. A mode can be low because its atoms are heavy, so these shares needn't show which atom is held most loosely.", "A separate calculation of its harmonic spectrum, by frozen waves, found no imaginary mode at its own wavevectors."]}, "run_times": {"this_property": ["Drawing of randomly displaced supercells: 1 s on 4 vCPUs (AMD EPYC).", "r²SCAN+U single point, 82 runs (spin-polarised): from 11 s (54 atoms, 12 k-points) to 3.2 min (90 atoms, 3×3×3 k-mesh) on 16 vCPUs, summing to 57 min.", "PBEsol+U single point, 2 runs (18 atoms, spin-polarised): 37 s (75 k-points) and 77 s (192 k-points) on 4 vCPUs (Intel Xeon).", "PBEsol+U relaxation (18 atoms, 75 k-points, spin-polarised, 5 steps): 19 s on 16 vCPUs (Intel Xeon).", "PBEsol+U single point with band energies, 2 runs (18 atoms, 192 k-points, spin-polarised): 22 s (bands at 58 k-points) and 50 s (bands at 68 k-points) on 16 vCPUs (Intel Xeon).", "PBEsol+U DFPT permittivity and Born charges with their ground state (18 atoms, 100 k-points, further k-points of its own for the field's response, spin-polarised): 64 s on 16 vCPUs (Intel Xeon).", "phono3py and FourPhonon, phonon Boltzmann transport with three-phonon scattering and randomly sampled four-phonon processes, after a fit of force constants to given forces (18 atoms, 405 three-phonon q-points): 2.3 min on 16 vCPUs (AMD EPYC).", "Together these used 17 vCPU-hours."]}}